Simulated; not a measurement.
{"formula": "BaAuSn3", "space_group": "I4mm", "property": "Raman spectrum", "method": {"name": "harmonic modes at Γ, from force constants by perturbation theory in r²SCAN", "program": "The DFT code, with our own scripts for the modes and their symmetries", "known_error": "In our tests on 8 metals, half of 23 measured Raman lines were met within 2.1%, but three were 13 to 15% off."}, "notes": ["The lines' areas aren't calculated.", "The k-points can move a metal's low modes far: in our tests a denser mesh raised one by half in one metal, and made a large imaginary one real in another.", "The values leave out spin–orbit coupling."], "caution": "Some of these results are doubtful; see the notes after them.", "structure": {"cell": {"a": 5.058, "c": 11.175}, "sites": [["Ba", "2a", 0, 0, 0], ["Au", "2a", 0, 0, 0.3547], ["Sn", "2a", 0, 0, 0.5992], ["Sn", "4b", 0, 0.5, 0.2479]], "relaxed_in": "r²SCAN", "starting_structure": "a measured one from the Crystallography Open Database"}, "values": {"lines_allowed_by_symmetry": 8, "strongest_line_cm-1": null, "strongest_line_percent_of_area": null, "strongest_line_efficiency_1e-9_per_cm_per_sr": null, "total_efficiency_1e-9_per_cm_per_sr": null, "lines": [{"frequency_cm-1": 50, "symmetry": "E", "kinetic_energy_and_motion": "Au 45%, Sn 28%, Ba 27%"}, {"frequency_cm-1": 71, "symmetry": "A1", "kinetic_energy_and_motion": "Ba 69%, Au 24%"}, {"frequency_cm-1": 77, "symmetry": "E", "kinetic_energy_and_motion": "Ba 52%, Sn 46%"}, {"frequency_cm-1": 108, "symmetry": "B1", "kinetic_energy_and_motion": "Sn 100%"}, {"frequency_cm-1": 120, "symmetry": "A1", "kinetic_energy_and_motion": "Sn 47%, Au 44%"}, {"frequency_cm-1": 122, "symmetry": "E", "kinetic_energy_and_motion": "Sn 96%"}, {"frequency_cm-1": 142, "symmetry": "E", "kinetic_energy_and_motion": "Sn 78%, Au 22%"}, {"frequency_cm-1": 163, "symmetry": "A1", "kinetic_energy_and_motion": "Sn 95%"}], "optical_modes_by_where_symmetry_allows_them": {"Raman": "B1", "Raman and infrared": "3A1 + 4E"}}, "ground_state": {"method": "r²SCAN", "program": "dft", "energy_above_hull_meV_per_atom": 0, "magnetic_order": "none"}, "notes_on_the_results": {"notes": ["In r²SCAN the crystal has no gap, so any laser would be in resonance.", "A separate calculation of its harmonic spectrum, by frozen waves, found no imaginary mode at its own wavevectors."]}, "run_times": {"this_property": ["r²SCAN DFPT Γ-point phonons with their ground state (5 atoms, 600 k-points): 4.9 min on 16 vCPUs (AMD EPYC)."]}}